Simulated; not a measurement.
{"formula": "HgGa2Te2S2", "space_group": "C2", "property": "effective masses", "method": {"name": "r²SCAN+rVV10 without spin–orbit coupling or phonons, as the bare bands' conductivity masses, averaged over each edge's carriers at 300 K", "program": "The DFT code and BoltzTraP2 26.3.1", "known_error": "In our tests against HSE06 with spin–orbit coupling, r²SCAN's mean masses were 8% off for the electrons of 12 semiconductors and 13% off for the holes of nine, which were mostly too light."}, "notes": ["A carrier's mass is the harmonic mean over directions.", "The distance to the next band is the least at one k-point, among the states within 0.1 eV of the edge.", "Spin–orbit coupling on its heavy atoms can change the masses markedly.", "Coordinates of k are in the reciprocal axes of the conventional cell.", "The remaining notes are on the crystal's structure and ground state.", "Without spin–orbit coupling, a narrow gap in r²SCAN+rVV10 of a compound of Sb, Te, Hg or Tl can be too wide as well as too narrow."], "values": {"electron_mass_mₑ": 0.22, "electron_masses_by_direction_mₑ": {"at 6° from a": 0.18, "at 6° from the normal to the ab plane": 0.25, "along b": 0.26}, "electron_density_of_states_mass_mₑ": 0.23, "effective_density_of_conduction_states_at_300_K_per_cm3": 2.8e+18, "conduction_bottom_at": "zone-boundary point k = (1, 0, −0.5)", "distance_to_the_next_conduction_band_eV": 1.41, "hole_mass_mₑ": 0.38, "hole_masses_by_direction_mₑ": {"at 11° from a": 0.17, "along b": 0.81, "at 11° from the normal to the ab plane": 1.5}, "hole_density_of_states_mass_mₑ": 0.52, "effective_density_of_valence_states_at_300_K_per_cm3": 9.4e+18, "valence_top_at": "Γ", "distance_to_the_next_valence_band_eV": 0.22}, "structure": {"cell": {"a": 8.17, "b": 10.771, "c": 5.843, "beta": 132.31}, "sites": [["Hg", "2a", 0, 0, 0], ["Ga", "2a", 0, 0.514, 0], ["Ga", "2b", 0, 0.7371, 0.5], ["Te", "4c", 0.2098, 0.359, 0.4662], ["S", "4c", 0.2147, 0.6367, 0.9699]], "relaxed_in": "r²SCAN+rVV10", "starting_structure": "a calculated one from the Open Quantum Materials Database"}, "ground_state": {"method": "r²SCAN+rVV10", "program": "dft", "energy_above_hull_meV_per_atom": 51, "magnetic_order": "none"}, "run_times": {"this_property": ["r²SCAN+rVV10 single point with band energies (7 atoms, 60 k-points, bands at 88 k-points): 34 s on 4 vCPUs (Intel Xeon).", "r²SCAN+rVV10 single point with band energies, 4 runs (7 atoms, 60 k-points): from 16 s (bands at 320 k-points) to 35 s (bands at 268 k-points) on 16 vCPUs (Intel Xeon), summing to 1.7 min.", "BoltzTraP2, band interpolation and Boltzmann transport (7 atoms, 3 bands, 613 irreducible k-points): 8 s on 4 vCPUs (AMD EPYC).", "Together these used 30 vCPU-minutes."]}}